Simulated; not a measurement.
{"formula": "Sr3GeO", "space_group": "Pnma", "property": "point defect", "of": {"defect": "Ni on Sr's site", "site_is_one_of": [["Sr", "4c", 0.0073, 0.25, 0.0575], ["Sr", "8d", 0.2234, 0.0298, 0.7231]]}, "method": {"name": "r²SCAN+rVV10 supercell at one k-point, searched from several starting structures in PBEsol, corrected for its size, and set against HSE06's band edges", "program": "VASP 6.6.1, with our DFT code for the band edges and the permittivity, and pydefect 0.10.1 for the correction", "known_error": "Twenty-nine levels of Ti to Cu, nearly all in tetrahedral semiconductors, were 0.2 eV from measured ones on average, but both in gaps of over 3.5 eV were 0.8 too high; formation energies were 0.5 eV off for Schottky and Frenkel pairs, nearly all in halides, and a like calculation of neutral oxygen vacancies was 0.8 eV off."}, "notes": ["Charges from +2 to −2 were calculated, in a supercell of 60 atoms whose images lie 10.1 Å apart. There, at one mean-value k-point, away from Γ, VASP relaxed 23 defect structures with PBEsol, and then, with r²SCAN+rVV10, the best at each charge that the defect held. A relaxation stops, often at its first step in the second functional, once it is predicted to gain under 4 meV more in the first or 8 meV in the second, and that gain is counted. One that runs out of steps may have up to 50 meV left. The size correction (after Kumagai and Oba) uses a static permittivity of 25 to 28 by axis."], "caution": "Some of these results are doubtful; see the notes after them.", "values": {"stable_charges": null, "transition_levels": null, "formation_energy_with_fermi_level_at_valence_band_top_eV": null, "formation_energy_with_fermi_level_in_mid_gap_eV": null}, "structure": {"cell": {"a": 7.109, "b": 10.06, "c": 7.109}, "sites": [["Sr", "4c", 0.0073, 0.25, 0.0575], ["Sr", "8d", 0.2234, 0.0298, 0.7231], ["Ge", "4c", 0.4804, 0.25, -0.0045], ["O", "4a", 0, 0, 0]], "relaxed_in": "r²SCAN+rVV10", "starting_structure": "a measured one from the Crystallography Open Database"}, "ground_state": {"method": "r²SCAN+rVV10", "program": "our DFT code", "energy_above_hull_meV_per_atom": 0, "magnetic_order": "none"}, "notes_on_the_results": {"notes": ["The band edges are HSE06's, by our DFT code, 0.7 eV apart. Aligned by the mean electrostatic potential, HSE06's valence-band top lies 0.15 eV below r²SCAN+rVV10's, and its conduction-band bottom 0.06 eV above r²SCAN+rVV10's, whose gap is 0.52 eV with the supercell's settings. Unless it is said below, a deep level stays put while those edges move, so its depth changes by that edge's shift.", "The defect's levels aren't settled, since at a charge of +2 the whole cell rearranged. Started from the same rearrangement, the perfect supercell gains nothing that matters in PBEsol, so the rearrangement is the defect's own, and reaches too far for this cell.", "The study goes on without counting those runs of the defect, so none of the numbers below is settled. That leaves no calculated state at a charge of +2, though one there may be stable. It may lie far lower, so any formation energy below may be far too high, and any charge beyond those that were calculated is a guess. As the Fermi level rises through the gap, the defect's charge goes from 0 to −1, then −2. (0/−1) isn't settled: at a charge of 0, a further hole may well be held like the one before it, but this method can't show by how much. (−1/−2) lies 0.34 eV above the valence-band top and 0.39 eV below the conduction-band bottom. It isn't known whether the defect can turn positive.", "At a charge of −1, with one unpaired electron and 83% of the atoms' spin on one Ni, it has 2 Ge at 2.36 to 2.61 Å, where Sr had 2 O at 2.55 Å and 2 Ge at 3.18 to 3.39 Å (of which 2 O are now 3.50 Å away), and lies 1.8 Å off the site. At a charge of −2, it has 2 Ge at 2.36 to 2.74 Å and 3 Sr at 2.78 to 2.87 Å, where Sr had 2 O at 2.55 Å and 2 Ge at 3.18 to 3.39 Å (of which 2 O are now 3.63 Å away), and lies 2.0 Å off the site.", "Formation energy, not settled: 1.97 eV with the Fermi level in mid-gap (2.35 eV or less at the valence-band top and 1.24 eV at the conduction-band bottom), under the conditions of growth that favour the defect most, with chemical potentials, counted from the elements at 0 K, of 0.00 eV for Ni and −0.45 eV for Sr, in equilibrium with solid SrO from the Materials Project and solid SrNiGe from the Materials Project.", "At a charge of −1 the defect can capture an electron from the conduction-band bottom, which frees 0.39 eV. Its luminescence isn't settled, since its levels aren't, so these numbers are only for information. The atoms then move, by 2.9 amu^½ Å in mass-weighted distance, and give 0.22 eV to phonons, so the emission peaks at 0.16 eV. Of that relaxation, 0.08 eV is the correction for the cell's size, mostly for the ions' polarisation beyond it. The motion and its forces are only those within the cell. By the forces that set off that motion, the phonons' mean energy is 23 meV, and so the Huang–Rhys factor is 9.8. That makes the band 0.17 eV wide at half its height in the cold, and 0.26 eV at 300 K. The two states' parabolas cross 0.03 eV up, which is the classical barrier to capture without light. Any error in HSE06's gap passes into these energies.", "At a charge of +2 at least one starting structure didn't settle, or rearranged the whole cell, and is left out. It didn't settle on every site, so a lower one may have been missed. Where Ni has a partly filled d or f shell, its levels are less sure, since r²SCAN misplaces such a shell.", "These further numbers aren't settled. A state at a charge of +2 isn't counted, since the whole cell rearranged. If it is counted, then by r²SCAN+rVV10's own states, at +2, 0, −1 and −2, (0/−1) lies 0.13 eV inside the valence band, and the uncounted state at a charge of +2 misses being stable by 3.15 eV. A carrier in a wide orbital is counted from its band edge there, and moves with it from r²SCAN to HSE06. The energy of so spread a hole depends on the cell. At its one k-point, the perfect crystal's highest filled level lies 0.26 eV below the valence-band top.", "At a charge of −2 it has moved so far that it is really an interstitial beside a vacancy. An electron that might trap itself beside it wasn't sought. Places off the site weren't searched at a charge of 0, and so small an ion may lie lower at one. Only the nearest neighbours are listed, so longer bonds may be left out.", "The remaining notes are on the crystal's structure and ground state.", "At its size, the gap in r²SCAN+rVV10 is typically 20 to 40% too narrow, by our tests, and can be under half the real one."]}, "run_times": {"this_property": ["Our DFT code, r²SCAN single point, 2 runs (20 atoms): 15 s (24 k-points) and 24 s (72 k-points) on 4 vCPUs (AMD EPYC).", "Our DFT code, r²SCAN single point with band energies (20 atoms, 54 k-points, bands at 74 k-points): 22 s on 16 vCPUs (AMD EPYC).", "Our DFT code, r²SCAN single point with band energies, 2 runs (20 atoms): 18 s (32 k-points, bands at 4 k-points) and 21 s (54 k-points, bands at 5 k-points) on 4 vCPUs (AMD EPYC).", "Our DFT code, HSE06 single point (20 atoms, 32 k-points): 92 s on 32 vCPUs (AMD EPYC).", "Our DFT code, r²SCAN DFPT Γ-point phonons, permittivity and Born charges with their ground state (20 atoms, 72 k-points): 42 min on 16 vCPUs (AMD EPYC).", "Our DFT code, r²SCAN DFPT permittivity and Born charges with their ground state (20 atoms, 294 k-points, further k-points of its own for the field's response): 8.3 min on 16 vCPUs (AMD EPYC).", "pydefect, finite-size charge corrections, 25 runs: 2 to 3 s each on 4 vCPUs, summing to 71 s.", "Its runs, timed or not, include those on the perfect crystal, and any on an element, but not those behind its hull of competing phases."]}}